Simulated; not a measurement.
{"formula": "Sr2NF", "space_group": "Fd-3m", "property": "surface energy and band edges", "of": {"face": "(1 0 0)", "termination": "Sr, with NF at 0.09 Å beneath it as cut"}, "method": {"name": "r²SCAN on a slab, with HSE06 for the band edges that are marked so", "program": "dft", "known_error": "In our tests on ten faces, ionisation energies were on average 0.4 eV off in HSE06 and 0.8 in r²SCAN, and up to 1.1 and 1.7 too low (MgO), and seven faces' affinities 0.3 and 0.4 eV off on average, and up to 0.9 and 1.2; the surface energy is untested."}, "notes": ["Those differ slightly, which adds to the error of any difference between the runs, and can by itself fail a check.", "The band edges are the crystal's own, and leave out the face's states in the gap.", "The cut breaks 7.1 Sr–F (2.76 Å) and 7.1 Sr–N (2.57 Å) bonds per nm², for the two new faces together.", "The slab is bare and stoichiometric. A learned potential (PET-OMat) chose its cut and starting positions, from which r²SCAN relaxed it, with its middle held. A reconstruction may have been missed.", "The remaining notes are on the crystal's structure and ground state.", "The gap in r²SCAN is typically 20 to 30% too narrow, by our tests."], "caution": "Some of these results are doubtful; see the notes after them.", "values": {"surface_energy_J_per_m2": 0.54, "ionisation_energy_eV": 2.63, "electron_affinity_eV": 0.88, "ionisation_energy_hse06_eV": 2.97, "electron_affinity_hse06_eV": 0.52, "gap_at_face_eV": 1.32, "empty_surface_states_below_conduction_bottom_eV": 0.43, "tensile_surface_stress_averaged_over_directions_N_per_m": 1.0, "outer_atoms_move_out_from_slab_middle_A": {"Sr": -0.05}}, "structure": {"origin_choice": 2, "cell": {"a": 10.644}, "sites": [["Sr", "32e", 0.2411, 0.2411, 0.2411], ["N", "16c", 0, 0, 0], ["F", "16d", 0.5, 0.5, 0.5]], "relaxed_in": "r²SCAN", "starting_structure": "a calculated one from the Open Quantum Materials Database", "slab": {"atoms": 48, "thickness_A": 16.0, "surface_cell": {"a": 7.53, "b": 7.53, "gamma": 90.0}}}, "ground_state": {"method": "r²SCAN", "program": "dft", "energy_above_hull_meV_per_atom": 0, "magnetic_order": "none"}, "notes_on_the_results": {"notes": ["The lowest of the face's empty states lies only 1.31 eV under the vacuum level, and so may reach well outside the face."]}, "run_times": {"this_property": ["The learned potential PET-OMat, first guess at the structure, which DFT may not use (16 atoms): 10 s on 4 vCPUs (AMD EPYC).", "The learned potential PET-OMat, screening and relaxations of candidate slabs, 4 runs (at most 128 atoms): from 45 s to 2.2 min (both of those: 1 face) on 16 vCPUs, summing to 6.6 min.", "r²SCAN relaxation in a fixed cell, 6 runs (cell with vacuum): from 15 s (32 atoms, 9 k-points, 4 steps) to 3.5 min (128 atoms, 9 k-points, 4 steps) on 16 vCPUs (AMD EPYC), summing to 9.3 min.", "r²SCAN single point, 9 runs: from 12 s (16 atoms, 45 k-points) to 44 s (48 atoms, 9 k-points, cell with vacuum) on 4 vCPUs (AMD EPYC), summing to 3.3 min.", "r²SCAN single point, 15 runs: from 32 s (80 atoms, 4 k-points, cell with vacuum) to 13 min (96 atoms, 40 k-points, cell with vacuum) on 16 vCPUs (AMD EPYC), summing to 40 min.", "r²SCAN single point (192 atoms, 20 k-points, cell with vacuum): 14 min on 32 vCPUs (AMD EPYC).", "r²SCAN single point with band energies, 3 runs (9 k-points, bands at 10 k-points, cell with vacuum): from 26 s (48 atoms) to 5.7 min (128 atoms) on 16 vCPUs (AMD EPYC), summing to 11 min.", "r²SCAN single point with band energies (16 atoms, 3×3×3 k-mesh, bands at 1 k-point): 7 s on 4 vCPUs (AMD EPYC).", "HSE06 single point with band energies (16 atoms, 3×3×3 k-mesh, bands at 2 k-points): 25 s on 16 vCPUs (AMD EPYC).", "HSE06 single point (32 atoms, 4 k-points, cell with vacuum): 4.1 min on 16 vCPUs (AMD EPYC).", "HSE06 single point, 2 runs (80 atoms, 4 k-points, cell with vacuum): 94 min to 1.7 h each on 32 vCPUs (AMD EPYC).", "r²SCAN single point, 2 runs (96 atoms, cell with vacuum): 5.8 min (6 k-points) and 45 min (40 k-points) on 16 vCPUs (AMD EPYC).", "Together these used 144 vCPU-hours.", "These runs were for 7 cuts of its faces together."]}}